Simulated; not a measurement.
{"material": "Hf₂Pd on GaN(0001)", "family": "contacts to nitride semiconductors", "design": {"semiconductor": "GaN", "face": "(0001)", "contact": "Hf2Pd"}, "name": "Hf₂Pd on GaN(0001)", "semiconductor": "GaN", "semiconductor_face": "(0001)", "contact": "Hf2Pd", "contact_structure": "relaxed from COD 1522586", "contact_space_group": "I4/mmm", "spin": "none, so any magnetic order is left out", "terminating_element": null, "segregated_element": null, "method": "Periodic cells of alternating semiconductor and contact, each with two interfaces and its own orientation of the contact, which takes the strain. The learned potential PET-MAD chose each cell's endings and arrangement. Our DFT code then relaxed all but the semiconductor's middle in r²SCAN (PAW, 480 eV). A barrier joins r²SCAN's Fermi level to the bulk's HSE06 band edges through the electrostatic potential in that middle, with spin–orbit coupling in the valence edge. It is the named face's, and the interface energy is the mean of that face's and the opposite one's. The interface energy is against the bulk semiconductor and the strained contact, whose strain energy is the learned potential's, at the chemical potentials given, which are in the middle of any range that is left free, and against the pure element for any added atoms. That with no reservoir has each cell at the potentials that favour it least, of those that the two crystals allow. A relaxation has settled once its forces are under 0.12 eV/Å and the next step promises under 0.03 eV, or once they are under 0.35 eV/Å and two steps have gained under 0.03 eV.", "check_against_measurements": {"summary": "This method failed its comparison with measurements on such contacts. Against published electron barriers of 13 contacts on GaN and AlN, it was 1.16 eV off (root mean square), though studies of n-type and p-type layers differ by more than that among themselves. Within one study, the difference between two contacts was 1.00 eV off, which is worse than the 0.42 eV of predicting none. AlGaN₂, BN, most compounds and interface energies are unchecked. That comparison came before the search was made to favour stoichiometric faces, and a rerun of most of its cases was still worse than predicting none. The calculated gaps of GaN and AlN are 3.15 and 5.61 eV, against a measured 3.43 (Liu et al., MRS Proceedings) and 6.02 (Physical Review B 82, 075208, 2010). So these values are this method's, and aren't known to be a real contact's.", "properties": {}}, "notes": ["on this polar face the barrier is rough, as the potential's slope in the semiconductor's middle is followed in a straight line to the face", "every interface is clean and at 0 K; the search lets the outer 3 to 4 Å of each crystal mix, which for a reactive metal can take up most or all of the contact, as that may be only 11 Å thick", "the search is short and can miss the lowest arrangement, and the barriers have no image lowering or band bending", "the k-mesh is shifted to leave out the zone's centre, so states at a band's very edge aren't sampled; a negative barrier means that the Fermi level lies in the band, and its size is rough", "VASP supplied the band edges' small steps from the k-mesh to the true extrema, and the spin–orbit shift", "in choosing the cells, any more or less N than a stoichiometric face has was priced at whichever end of the semiconductor's range of chemical potentials favours it least", "the search could add or remove outer atoms, so the element that meets the contact needn't be the one that usually ends this face"], "caution": "Some of these results are doubtful; see the notes after them.", "electron_barrier_eV": 1.43, "hole_barrier_eV": 1.72, "hse06_band_gap_eV": 3.15, "interface_energy_J_per_m2": -0.34, "interface_energy_with_no_reservoir_J_per_m2": 0.56, "values_are": "means over the cells", "cells_without_a_result": 0, "barrier_standard_error_eV": 0.27, "barrier_standard_error_is": "from the 0.27 eV by which such a contact's cells usually scatter", "chemical_potentials_against_the_elements_eV": {"Ga": -0.65, "N": -0.65, "Hf": -0.39, "Pd": -0.78}, "cells": [{"contact_face": "(101)", "contact_strains_percent": [-2.2, -2.5], "area_angstrom2": 70.4, "formula": "Ga64Hf39N72Pd16", "electron_barrier_eV": 1.43, "hole_barrier_eV": 1.72, "interface_energy_J_per_m2": -0.34, "rough_electron_barrier_at_the_opposite_face_eV": -0.26, "depth_of_the_deepest_atom_whose_bonding_differs_from_the_bulks_angstrom": 5.0, "k_mesh": [4, 2, 1], "largest_force_eV_per_angstrom": 0.302, "relaxation_settled": false, "thickest_mixed_layer_angstrom": 2.4, "contact_atoms": 55, "contact_atoms_over_3.6_angstrom_from_the_semiconductors": 29, "structure_from_the_learned_potential": {"lattice_angstrom": [[6.377, 0.0, 0.0], [0.0, 11.045, 0.0], [-1.6, -4.531, 37.097]], "species": ["Hf", "Hf", "Hf", "Hf", "Pd", "Pd", "Hf", "Hf", "Pd", "Pd", "Hf", "Hf", "Ga", "Hf", "N", "N", "N", "N", "N", "N", "N", "N", "Hf", "Ga", "Ga", "Ga", "Ga", "Ga", "Ga", "Ga", "N", "N", "N", "N", "N", "N", "N", "N", "Ga", "Ga", "Ga", "Ga", "Ga", "Ga", "Ga", "Ga", "N", "N", "N", "N", "N", "N", "N", "N", "Ga", "Ga", "Ga", "Ga", "Ga", "Ga", "Ga", "Ga", "N", "N", "N", "N", "N", "N", "N", "N", "Ga", "Ga", "Ga", "Ga", "Ga", "Ga", "Ga", "Ga", "N", "N", "N", "N", "N", "N", "N", "N", "Ga", "Ga", "Ga", "Ga", "Ga", "Ga", "Ga", "Ga", "N", "N", "N", "N", "N", "N", "N", "N", "Ga", "Ga", "Ga", "Ga", "Ga", "Ga", "Ga", "Ga", "N", "N", "N", "N", "N", "N", "N", "N", "Ga", "Ga", "Ga", "Ga", "Ga", "Ga", "Ga", "Ga", "Ga", "Ga", "Ga", "N", "N", "N", "N", "Ga", "Ga", "Ga", "Ga", "N", "N", "Ga", "Hf", "N", "N", "N", "N", "N", "N", "Hf", "Hf", "N", "Hf", "N", "Hf", "Hf", "Hf", "Hf", "Hf", "N", "N", "Pd", "Pd", "Pd", "Pd", "Hf", "Hf", "Hf", "Hf", "Hf", "Hf", "Hf", "Hf", "Pd", "Pd", "Pd", "Pd", "Hf", "Hf", "Hf", "Hf", "Hf", "Hf", "Hf", "Hf", "Pd", "Pd", "Pd", "Pd", "Hf", "Hf", "Hf", "Hf"], "cartesian_positions_angstrom": [[6.386, 9.235, -15.252], [3.199, 9.158, -15.178], [4.775, 3.796, -14.899], [1.622, 3.798, -14.896], [4.627, 0.359, -14.016], [1.77, 0.355, -14.012], [6.382, 5.669, -13.164], [3.195, 5.867, -13.117], [5.017, 8.168, -13.218], [1.372, 8.162, -13.221], [6.391, 2.473, -12.745], [3.203, 2.427, -12.708], [6.383, 10.482, -12.523], [3.192, 9.674, -12.065], [6.382, 5.421, -10.995], [3.194, 5.528, -10.943], [4.775, 2.663, -10.889], [1.611, 2.663, -10.89], [1.758, 8.449, -10.754], [4.629, 8.449, -10.753], [0.005, 11.004, -10.572], [3.193, 11.045, -10.519], [0.004, 7.427, -10.353], [4.766, 4.536, -10.256], [1.62, 4.536, -10.256], [3.193, 7.305, -10.061], [6.381, 1.807, -9.991], [3.192, 1.824, -9.953], [1.567, 10.2, -9.832], [4.82, 10.199, -9.832], [4.786, 4.593, -8.269], [1.598, 4.594, -8.269], [0.003, 7.374, -8.228], [3.191, 7.341, -8.139], [6.38, 1.849, -8.088], [3.192, 1.861, -8.062], [1.594, 10.13, -7.961], [4.789, 10.13, -7.961], [0.003, 5.505, -7.555], [3.192, 5.487, -7.523], [1.592, 2.802, -7.456], [4.791, 2.802, -7.456], [1.598, 8.251, -7.434], [4.785, 8.251, -7.435], [3.192, 0.025, -7.356], [0.003, 0.026, -7.346], [0.002, 0.012, -5.45], [3.19, 11.056, -5.455], [1.593, 2.777, -5.529], [6.378, 5.518, -5.594], [4.787, 2.777, -5.529], [3.19, 5.509, -5.573], [1.594, 8.267, -5.512], [4.785, 8.266, -5.513], [4.784, 10.115, -4.841], [1.597, 10.115, -4.841], [6.379, 1.863, -4.846], [4.788, 4.614, -4.872], [3.19, 1.863, -4.85], [1.593, 4.614, -4.872], [6.378, 7.344, -4.863], [3.19, 7.343, -4.863], [4.783, 10.125, -2.917], [1.594, 10.125, -2.917], [6.377, 1.841, -2.917], [4.783, 4.602, -2.917], [3.188, 1.841, -2.917], [1.594, 4.602, -2.917], [6.377, 7.363, -2.917], [3.188, 7.363, -2.917], [0.0, 0.0, -2.277], [3.188, 11.045, -2.277], [1.594, 2.761, -2.277], [6.377, 5.522, -2.277], [4.783, 2.761, -2.277], [3.188, 5.522, -2.277], [1.594, 8.284, -2.277], [4.783, 8.284, -2.277], [0.0, 0.0, -0.32], [3.188, 11.045, -0.32], [1.594, 2.761, -0.32], [6.377, 5.522, -0.32], [4.783, 2.761, -0.32], [3.188, 5.522, -0.32], [1.594, 8.284, -0.32], [4.783, 8.284, -0.32], [4.783, 10.125, 0.32], [1.594, 10.125, 0.32], [6.377, 1.841, 0.32], [4.783, 4.602, 0.32], [3.188, 1.841, 0.32], [1.594, 4.602, 0.32], [6.377, 7.363, 0.32], [3.188, 7.363, 0.32], [4.783, 10.125, 2.277], [1.594, 10.125, 2.277], [6.377, 1.841, 2.277], [4.783, 4.602, 2.277], [3.188, 1.841, 2.277], [1.594, 4.602, 2.277], [6.377, 7.363, 2.277], [3.188, 7.363, 2.277], [0.0, 0.0, 2.917], [3.188, 11.045, 2.917], [1.594, 2.761, 2.917], [6.377, 5.522, 2.917], [4.783, 2.761, 2.917], [3.188, 5.522, 2.917], [1.594, 8.284, 2.917], [4.783, 8.284, 2.917], [-0.004, -0.006, 4.931], [3.186, 11.004, 4.97], [1.603, 2.725, 4.816], [6.374, 5.578, 4.849], [4.769, 2.724, 4.816], [3.185, 5.592, 4.836], [1.591, 8.268, 4.953], [4.779, 8.269, 4.954], [4.785, 10.098, 5.621], [1.584, 10.098, 5.62], [6.375, 1.868, 5.472], [4.772, 4.659, 5.433], [3.186, 1.817, 5.483], [1.6, 4.66, 5.432], [6.374, 7.361, 5.629], [3.186, 7.364, 5.634], [1.648, 3.508, 7.419], [4.729, 3.506, 7.42], [6.377, 10.592, 7.804], [6.376, 2.259, 7.446], [3.185, 7.377, 7.715], [-0.004, 7.384, 7.71], [3.188, 2.264, 7.43], [1.59, 8.449, 8.333], [4.778, 8.453, 8.329], [3.185, 5.662, 8.699], [6.373, 5.75, 8.725], [1.526, 4.544, 9.066], [4.845, 4.542, 9.066], [3.189, 1.504, 9.104], [6.378, 2.434, 9.526], [1.602, 8.753, 10.353], [4.776, 8.753, 10.352], [4.769, 1.296, 10.058], [1.608, 1.294, 10.057], [3.185, 6.204, 10.582], [6.373, 6.219, 10.636], [1.604, 4.994, 11.234], [4.767, 4.994, 11.233], [6.376, 3.462, 11.474], [0.001, 7.918, 11.605], [3.188, 3.539, 11.646], [3.19, 7.909, 11.569], [4.799, 10.607, 11.292], [1.58, 10.607, 11.293], [4.751, 2.18, 12.308], [1.627, 2.179, 12.309], [0.0, 0.683, 12.234], [3.189, 0.662, 12.245], [3.188, 4.061, 13.766], [1.602, 8.985, 13.77], [4.781, 8.982, 13.768], [6.381, 4.013, 13.739], [0.004, 0.27, 14.306], [3.189, 0.25, 14.32], [1.596, 6.174, 14.458], [4.793, 6.167, 14.462], [4.782, 2.65, 15.633], [6.377, 8.27, 15.884], [1.603, 2.652, 15.638], [3.2, 8.27, 15.89], [4.793, 10.485, 16.51], [6.376, 4.855, 16.451], [1.59, 10.474, 16.534], [3.198, 4.859, 16.444], [4.784, 6.686, 17.904], [6.376, 1.271, 17.85], [1.596, 6.695, 17.865], [3.197, 1.263, 17.852], [4.786, 3.655, 18.82], [6.367, 9.164, 18.797], [1.602, 3.651, 18.834], [3.204, 9.165, 18.801], [4.79, 0.163, 19.994], [6.43, 5.893, 20.061], [1.593, 0.155, 19.942], [3.136, 5.9, 20.064], [4.786, 7.943, 21.092], [6.382, 2.194, 21.081], [1.595, 7.986, 21.035], [3.194, 2.191, 21.079]]}, "structure_relaxed_in_r2scan": {"lattice_angstrom": [[6.377, 0.0, 0.0], [0.0, 11.045, 0.0], [-1.594, -4.673, 37.107]], "species": ["Hf", "Hf", "Hf", "Hf", "Pd", "Pd", "Hf", "Hf", "Pd", "Pd", "Hf", "Hf", "Ga", "Hf", "N", "N", "N", "N", "N", "N", "N", "N", "Hf", "Ga", "Ga", "Ga", "Ga", "Ga", "Ga", "Ga", "N", "N", "N", "N", "N", "N", "N", "N", "Ga", "Ga", "Ga", "Ga", "Ga", "Ga", "Ga", "Ga", "N", "N", "N", "N", "N", "N", "N", "N", "Ga", "Ga", "Ga", "Ga", "Ga", "Ga", "Ga", "Ga", "N", "N", "N", "N", "N", "N", "N", "N", "Ga", "Ga", "Ga", "Ga", "Ga", "Ga", "Ga", "Ga", "N", "N", "N", "N", "N", "N", "N", "N", "Ga", "Ga", "Ga", "Ga", "Ga", "Ga", "Ga", "Ga", "N", "N", "N", "N", "N", "N", "N", "N", "Ga", "Ga", "Ga", "Ga", "Ga", "Ga", "Ga", "Ga", "N", "N", "N", "N", "N", "N", "N", "N", "Ga", "Ga", "Ga", "Ga", "Ga", "Ga", "Ga", "Ga", "Ga", "Ga", "Ga", "N", "N", "N", "N", "Ga", "Ga", "Ga", "Ga", "N", "N", "Ga", "Hf", "N", "N", "N", "N", "N", "N", "Hf", "Hf", "N", "Hf", "N", "Hf", "Hf", "Hf", "Hf", "Hf", "N", "N", "Pd", "Pd", "Pd", "Pd", "Hf", "Hf", "Hf", "Hf", "Hf", "Hf", "Hf", "Hf", "Pd", "Pd", "Pd", "Pd", "Hf", "Hf", "Hf", "Hf", "Hf", "Hf", "Hf", "Hf", "Pd", "Pd", "Pd", "Pd", "Hf", "Hf", "Hf", "Hf"], "cartesian_positions_angstrom": [[6.374, 9.162, -15.077], [3.186, 9.093, -15.054], [4.795, 3.758, -15.023], [1.571, 3.757, -15.022], [4.581, 0.423, -13.947], [1.79, 0.41, -13.953], [6.375, 5.641, -13.228], [3.188, 5.906, -13.216], [5.017, 8.072, -13.064], [1.361, 8.075, -13.065], [6.37, 2.422, -12.829], [3.181, 2.51, -12.759], [6.375, 10.423, -12.494], [3.191, 9.753, -12.086], [6.376, 5.419, -10.999], [3.188, 5.554, -10.946], [4.764, 2.674, -10.856], [1.612, 2.674, -10.856], [1.764, 8.451, -10.694], [4.612, 8.451, -10.693], [-0.0, 10.999, -10.542], [3.188, 11.045, -10.465], [-0.0, 7.438, -10.451], [4.759, 4.553, -10.281], [1.617, 4.553, -10.281], [3.188, 7.312, -10.05], [6.377, 1.815, -10.019], [3.189, 1.833, -9.975], [1.568, 10.193, -9.818], [4.809, 10.193, -9.817], [4.782, 4.597, -8.25], [1.595, 4.597, -8.25], [-0.0, 7.378, -8.238], [3.188, 7.34, -8.104], [6.377, 1.846, -8.088], [3.188, 1.858, -8.056], [1.591, 10.124, -7.935], [4.785, 10.125, -7.934], [-0.0, 5.519, -7.575], [3.188, 5.486, -7.526], [1.588, 2.802, -7.472], [4.789, 2.802, -7.472], [1.584, 8.24, -7.445], [4.792, 8.24, -7.445], [3.188, 0.022, -7.365], [-0.0, 0.026, -7.356], [-0.0, 0.015, -5.446], [3.188, 11.058, -5.45], [1.591, 2.775, -5.525], [6.377, 5.521, -5.587], [4.786, 2.775, -5.525], [3.188, 5.508, -5.558], [1.591, 8.268, -5.503], [4.786, 8.268, -5.503], [4.782, 10.116, -4.848], [1.594, 10.116, -4.848], [6.377, 1.863, -4.852], [4.787, 4.613, -4.879], [3.188, 1.864, -4.856], [1.589, 4.613, -4.879], [6.377, 7.344, -4.865], [3.188, 7.344, -4.87], [4.783, 10.125, -2.917], [1.594, 10.125, -2.917], [6.377, 1.841, -2.917], [4.783, 4.602, -2.917], [3.188, 1.841, -2.917], [1.594, 4.602, -2.917], [6.377, 7.363, -2.917], [3.188, 7.363, -2.917], [0.0, 0.0, -2.277], [3.188, 11.045, -2.277], [1.594, 2.761, -2.277], [6.377, 5.522, -2.277], [4.783, 2.761, -2.277], [3.188, 5.522, -2.277], [1.594, 8.284, -2.277], [4.783, 8.284, -2.277], [0.0, 0.0, -0.32], [3.188, 11.045, -0.32], [1.594, 2.761, -0.32], [6.377, 5.522, -0.32], [4.783, 2.761, -0.32], [3.188, 5.522, -0.32], [1.594, 8.284, -0.32], [4.783, 8.284, -0.32], [4.783, 10.125, 0.32], [1.594, 10.125, 0.32], [6.377, 1.841, 0.32], [4.783, 4.602, 0.32], [3.188, 1.841, 0.32], [1.594, 4.602, 0.32], [6.377, 7.363, 0.32], [3.188, 7.363, 0.32], [4.783, 10.125, 2.277], [1.594, 10.125, 2.277], [6.377, 1.841, 2.277], [4.783, 4.602, 2.277], [3.188, 1.841, 2.277], [1.594, 4.602, 2.277], [6.377, 7.363, 2.277], [3.188, 7.363, 2.277], [0.0, 0.0, 2.917], [3.188, 11.045, 2.917], [1.594, 2.761, 2.917], [6.377, 5.522, 2.917], [4.783, 2.761, 2.917], [3.188, 5.522, 2.917], [1.594, 8.284, 2.917], [4.783, 8.284, 2.917], [-0.0, 0.009, 4.964], [3.188, 11.026, 4.961], [1.6, 2.742, 4.801], [6.377, 5.58, 4.834], [4.776, 2.742, 4.801], [3.188, 5.577, 4.828], [1.598, 8.268, 4.892], [4.778, 8.269, 4.892], [4.784, 10.091, 5.669], [1.593, 10.091, 5.668], [6.377, 1.9, 5.485], [4.785, 4.658, 5.44], [3.189, 1.848, 5.506], [1.592, 4.658, 5.44], [6.376, 7.381, 5.584], [3.188, 7.369, 5.593], [1.691, 3.594, 7.481], [4.686, 3.594, 7.481], [6.379, 11.32, 8.158], [6.377, 2.28, 7.495], [3.188, 7.503, 7.62], [-0.0, 7.55, 7.599], [3.189, 2.359, 7.412], [1.6, 8.714, 8.015], [4.776, 8.714, 8.015], [3.189, 5.904, 8.751], [6.377, 6.022, 8.759], [1.515, 4.77, 9.08], [4.862, 4.771, 9.08], [3.19, 1.3, 8.978], [6.377, 2.919, 9.591], [1.596, 8.93, 10.046], [4.781, 8.93, 10.045], [4.745, 1.874, 10.087], [1.633, 1.876, 10.086], [3.188, 6.397, 10.65], [6.377, 6.413, 10.715], [1.619, 5.156, 11.315], [4.759, 5.156, 11.318], [6.376, 3.677, 11.638], [0.0, 8.263, 11.299], [3.189, 3.721, 11.74], [3.189, 8.254, 11.269], [4.778, 10.917, 10.717], [1.6, 10.919, 10.716], [4.744, 2.242, 12.243], [1.633, 2.242, 12.245], [0.002, 0.61, 12.002], [3.187, 0.611, 12.035], [3.188, 4.082, 13.842], [1.599, 8.682, 13.631], [4.778, 8.687, 13.628], [6.378, 4.038, 13.773], [-0.001, 0.009, 13.976], [3.188, -0.01, 13.994], [1.594, 6.081, 14.727], [4.782, 6.098, 14.722], [4.781, 2.429, 15.496], [6.374, 8.203, 16.007], [1.595, 2.417, 15.497], [3.191, 8.207, 16.014], [4.784, 10.413, 16.39], [6.37, 4.565, 16.535], [1.591, 10.403, 16.421], [3.194, 4.563, 16.575], [4.784, 6.525, 18.0], [6.373, 1.199, 17.768], [1.592, 6.539, 17.982], [3.189, 1.196, 17.771], [4.78, 3.5, 18.862], [6.36, 8.99, 18.867], [1.592, 3.521, 18.834], [3.202, 8.988, 18.871], [4.78, 0.088, 19.837], [6.424, 5.631, 20.204], [1.593, 0.082, 19.824], [3.135, 5.629, 20.202], [4.781, 7.722, 21.121], [6.396, 2.052, 21.102], [1.59, 7.797, 21.08], [3.168, 2.056, 21.102]]}}], "notes_on_the_results": {"notes": ["in cell 1 one or more of the contact's atoms have at least four N neighbours, as in their nitride, which the mixed layer's thickness can miss; the barrier is that of this reacted interface", "in cell 1 the two interfaces together hold much more N than the semiconductor's formula gives, as the search could add and remove atoms; a real contact with less N to draw on could have another barrier", "the relaxation of cell 1 stopped before it had settled, so those values aren't a fully relaxed interface's", "in its cell the two crystals have mixed, so the interface isn't abrupt: the barrier there is that of the mixed layer found, and not of the contact's own crystal and face, and the interface energy includes the heat of that reaction, as far as this thin cell and short search let it go", "the search could add or remove atoms at the chemical potentials given, as if from a reservoir, and the interface energy includes what that gained; had the two crystals been their only source, with pure elements left over, the same cells would give 0.56 J/m², or less if those elements reacted in turn"]}, "run_times": ["structure search with the learned potential PET-MAD (191 atoms): 859 s on 16 vCPUs (AMD EPYC).", "r²SCAN relaxation in our DFT code (191 atoms): 1,655 s on 16 vCPUs (AMD EPYC).", "r²SCAN single point in our DFT code (191 atoms): 1,370 s on 16 vCPUs (AMD EPYC)."]}